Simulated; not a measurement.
{"formula": "LaSe2", "space_group": "P2_1/c", "property": "large polarons", "method": {"name": "r²SCAN+rVV10, by Fröhlich's model and Feynman's solution of it, from the band masses, the Born charges and the vibrations at Γ, with the response to a field in r²SCAN", "program": "dft", "known_error": "In our tests on six simple semiconductors and halides, the electrons' coupling lay within 20% of the value that follows from measurements in five (listed by Devreese, arXiv:cond-mat/0004497) and was half of it in CuCl (whose measured phonon we took from memory), and holes, edges of d or f bands and compounds of Pb, Bi or Po weren't tested."}, "notes": ["Spin–orbit coupling is left out. Where an edge is made of the levels of Se, other than s levels, it can change that carrier's mass severalfold, and the other values change with the mass.", "Masses are in electron masses, at the polar phonons' energy from each band edge, and α is the Fröhlich coupling. The model leaves out short-range forces, which can trap a carrier whatever its α.", "Here k is in the reciprocal vectors of the cell that is given."], "caution": "Some of these results are doubtful; see the notes after them.", "values": {"electron_frohlich_coupling": 0.93, "electron_polaron_binding_meV": 18, "electron_polaron_mass_m_e": 0.48, "hole_frohlich_coupling": null, "hole_polaron_binding_meV": null, "hole_polaron_mass_m_e": null, "mean_longitudinal_polar_phonon_meV": 19}, "structure": {"cell": {"a": 8.585, "b": 4.262, "c": 8.516, "beta": 90.16}, "sites": [["La", "4e", 0.2236, 0.2211, 0.3727], ["Se", "4e", 0.1344, 0.7418, 0.1253], ["Se", "4e", 0.4978, 0.6762, 0.384]], "relaxed_in": "r²SCAN+rVV10", "starting_structure": "a calculated one from the Materials Project"}, "ground_state": {"method": "r²SCAN+rVV10", "program": "dft", "energy_above_hull_meV_per_atom": 0, "magnetic_order": "none"}, "notes_on_the_results": {"notes": ["ε∞ is 11.15 and ε₀ is 27.4, and 1/ε∞ − 1/ε₀, as a mean over directions, is 0.0532. The longitudinal polar modes that screen most lie between 9 and 25 meV.", "Electrons, at Γ: the conductivity mass is 0.41, and α uses ⟨√m⟩² = 0.41. Summed over the polar modes, α is 0.93, and with a mean phonon of 19 meV the length √(ħ/2mω) is 21.8 Å. The polaron is bound by 18.3 meV, and its mass is 0.48.", "Holes, at the zone-boundary point k = (0.5, 0.5, −0.5): the conductivity mass is 0.29, and α uses ⟨√m⟩² = 0.47, over 2 bands. Summed over the polar modes, α is 1.00, and with a mean phonon of 20 meV the length √(ħ/2mω) is 20.1 Å. The polaron is bound by 20.3 meV, and its mass is 0.39. With the band's anisotropy, the coupling is taken to add to the polaron's mass as α = 1.48 would in a round band. By direction and band, the masses run from about 0.088 to 4.7 or more, so one mass stands for them only roughly. None of these numbers for the holes counts as a value, since in r²SCAN+rVV10 another valley at the zone-boundary point k = (0, 0.5, 0.5), or a flat stretch of the band, lies within 0.05 eV of their edge, and the model leaves that out.", "With so narrow a calculated gap, ε∞ and a light band's mass can be far off, and the polarons' values with them.", "The remaining notes are on the crystal's structure and ground state.", "In r²SCAN+rVV10, a gap as narrow as this crystal's is often half the real one, or less."]}, "run_times": {"this_property": ["r²SCAN+rVV10 finite-difference Γ-point phonons with their ground state (12 atoms, 72 k-points): 2.5 min on 16 vCPUs (AMD EPYC).", "r²SCAN DFPT permittivity and Born charges with their ground state (12 atoms, 72 k-points, 270-point k-mesh for the density and further k-points of its own for the field's response): 2.6 min on 16 vCPUs (AMD EPYC).", "r²SCAN+rVV10 single point with band energies, 2 runs (12 atoms, 72 k-points, bands at 105 k-points): 15 s each on 16 vCPUs (AMD EPYC).", "r²SCAN+rVV10 single point with band energies, 2 runs (12 atoms, 72 k-points, bands at 5 k-points): 16 to 18 s each on 4 vCPUs (AMD EPYC).", "Together these used 92 vCPU-minutes."]}}